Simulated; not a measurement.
{"formula": "Ca2PdPt4Sb3", "space_group": "P-4m2", "property": "optical response and colour of a metal", "method": {"name": "r²SCAN", "program": "dft", "known_error": "In our tests on 21 metals, its reflectance near 633 nm missed the measured one by 4 percentage points in the median, but by 19 to 28 in copper, TiN and AuAl₂, and in an earlier test by 38 in VN."}, "notes": ["The spectrum is that of independent particles, without local fields or spin–orbit coupling. The free electrons' damping isn't calculated, but taken as 0.1 eV. The transitions between bands are smeared by 0.1 eV, and their lifetimes, which would smooth peaks and dips, are left out.", "A reflectance is a flat surface's at normal incidence, and the colour is that of its mirror reflection in daylight. They and ε are means over polarisations. The film is free-standing and has that mean ε, and the sunlight is AM1.5G. The sphere is far smaller than the wavelength, and a value for a range is a mean over photon energy. The dip is the lowest clear local minimum from 390 to 750 nm, and its place is only rough.", "The lowest plasmon is taken as the first energy at which ε₁ rises through zero with an ε₂ under 2, or under 5 if that zero is sharp. The strongest peak of energy loss can lie far higher. Over 8 eV ε₁ often grazes zero, so the plasmon can be many eV wide, and another zero could have counted. Its energy hasn't been tested against measurement."], "values": {"unscreened_plasma_energy_of_free_electrons_eV": 4.11, "least_unscreened_plasma_energy_over_polarisations_eV": 2.7, "polarisation_of_plasmon_and_onset": "across c", "lowest_plasmon_eV": 13.63, "interband_onset_eV": null, "reflectance_percent": {"450 nm": 39, "550 nm": 47, "633 nm": 54, "650 nm": 54}, "permittivity_at_633_nm": {"ε1": -4.6, "ε2": 14}, "dip_in_reflectance": {"wavelength_nm": 410, "reflectance_percent": 35}, "interband_ε2": {"0.5 eV": 53, "0.75 eV": 30, "1 eV": 20, "1.25 eV": 16, "1.5 eV": 17, "2 eV": 13, "3 eV": 8.5, "5 eV": 6.6}, "plasmonic_quality_−ε1/ε2_at_633_nm": 0.33, "colour_CIELAB": {"L*": 74, "a*": 3, "b*": 10, "C*": 10}, "sunlight_absorbed_by_an_opaque_piece_percent": 44, "daylight_through_a_10_nm_film_percent": 38, "width_of_hyperbolic_range_eV": 0.0, "absorption_of_a_small_sphere_in_water_um2_per_um3": {"400 to 700 nm": 23, "700 to 1350 nm": 8.2}, "mean_interband_ε2_from_800_to_2500_nm": 25}, "structure": {"cell": {"a": 4.4, "c": 11.066}, "sites": [["Ca", "2g", 0, 0.5, 0.2397], ["Pd", "1a", 0, 0, 0], ["Pt", "1c", 0.5, 0.5, 0.5], ["Pt", "1d", 0, 0, 0.5], ["Pt", "2g", 0, 0.5, 0.8615], ["Sb", "1b", 0.5, 0.5, 0], ["Sb", "2g", 0, 0.5, 0.6335]], "relaxed_in": "r²SCAN", "starting_structure": "a calculated one from the Alexandria database"}, "ground_state": {"method": "r²SCAN", "program": "dft", "energy_above_hull_meV_per_atom": 93, "magnetic_order": "none"}, "notes_on_the_results": {"notes": ["The free electrons' plasma energy is 4.11 eV (4.7 across c and 2.7 along c). The plasmon is given for light polarised across c, where the crystal conducts best. That polarisation's ε₁ first rises through zero at 2.28 eV, but with an ε₂ of 8.2 that is too damped to count as a plasmon. The lowest zero that is sharp, or has little loss, is the plasmon at 13.63 eV.", "Up to 8 eV, the mean ε₂ of the transitions between bands has a local peak of 9.5 at 3.3 eV. For light polarised across c, the ε₂ of the transitions between bands is already over 1 at 0.3 eV, the lowest energy that is looked at, so no onset is given. A clear window, in which it stays under 1 just above the plasmon, is looked for only where the plasmon lies under 5 eV.", "At 633 nm, by axis, ε is −2.0 + 11i across c and −9.8 + 20i along c. Depending on the polarisation, it reflects 48% across c and 65% along c, a contrast of 16 points by the unrounded values.", "Between 0.5 and 5 eV, a small sphere of it in water absorbs with its most prominent peak at 2.84 eV, where its cross-section for each volume is 30 μm² per μm³ and ε is −2.2 + 5.6i for the polarisation that absorbs most. By 5 eV that cross-section has risen further, to 60. The sphere's plasmon needs ε₁ near −3.5 and a small ε₂.", "From 5.21 eV to 7.07 eV, ε₁ is negative for one polarisation and positive for another, and that is the widest of several such stretches. But to count as hyperbolic it has to be larger in size than ε₂ in both, and no such range is 0.05 eV wide. Within that stretch it comes nearest at 5.67 eV, where ε is 0.80 + 4.9i across c and −0.93 + 6.0i along c."]}, "run_times": {"this_property": ["r²SCAN single point with independent-particle optics (10 atoms, 294 k-points, 147-point k-mesh for the optics, 177 bands, k·p interpolation between the k-points): 1.8 min on 4 vCPUs (AMD EPYC)."]}}